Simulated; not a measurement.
{"formula": "Sr2BiScO6", "space_group": "P2_1/c", "property": "point defect", "of": {"defect": "Eu on Sr's site"}, "method": {"name": "HSE06 supercell at one k-point, with the atoms held where r²SCAN left them after a search in PBEsol, and corrected for its size", "program": "VASP 6.6.1, with our DFT code for the band gap and the permittivities, and pydefect 0.10.1 for the correction", "known_error": "Levels of a 4f shell weren't checked against measurement, but in r²SCAN Eu's lay 1.1 and 2.9 eV nearer the valence band, in two crystals, than an empirical model of spectra puts them."}, "notes": ["Charges from +3 to −3 were calculated, in a supercell of 80 atoms whose images lie 11.6 Å apart. There, at one mean-value k-point, away from Γ, VASP relaxed 24 defect structures with PBEsol, and then, with r²SCAN, the best at each charge that the defect held. A relaxation stops, often at its first step in the second functional, once it is predicted to gain under 4 meV more in the first or 8 meV in the second, and that gain is counted. One that runs out of steps may have up to 50 meV left. The size correction (after Kumagai and Oba) uses a static permittivity of 19 to 22 by axis.", "Each charge's spin was set by Hund's rule.", "The remaining notes are on the crystal's structure and ground state.", "The gap in r²SCAN is typically 20 to 30% too narrow, by our tests."], "caution": "Some of these results are doubtful; see the notes after them.", "values": {"stable_charges": null, "transition_levels": null}, "structure": {"cell": {"a": 5.784, "b": 5.827, "c": 10.031, "beta": 125.2}, "sites": [["Sr", "4e", 0.2572, 0.0334, 0.7501], ["Bi", "2a", 0, 0, 0], ["Sc", "2d", 0.5, 0, 0.5], ["O", "4e", 0.1758, 0.0187, 0.2499], ["O", "4e", 0.2512, 0.7135, 0.0391], ["O", "4e", 0.3257, 0.2134, 0.0391]], "relaxed_in": "r²SCAN", "starting_structure": "a calculated one from the Alexandria database"}, "ground_state": {"method": "r²SCAN", "program": "our DFT code", "energy_above_hull_meV_per_atom": 0, "magnetic_order": "none"}, "notes_on_the_results": {"notes": ["VASP then ran HSE06 on five of the defect's structures and on the perfect cell, with the atoms held. Those are the states that were stable in r²SCAN or might become so, and the hybrid hasn't tested any other charge. The valence-band top is the perfect cell's highest level, moved by r²SCAN's step from its k-point to the true top, and the gap of 3.7 eV is HSE06's by our DFT code. These values leave out spin–orbit coupling, which widens the ground state's gap by 0.04 eV.", "Its levels in HSE06 aren't settled, since not every run finished soundly.", "Counting from the valence-band top, the study from r²SCAN's energies, in the same gap, has (+1/0) at 2.66 eV; (0/−2) at 3.17 eV; (−2/−3) at 3.30 eV.", "These further numbers aren't settled. By HSE06's own states, at +1 and 0, the charge is +1 throughout the gap."]}, "run_times": {"this_property": ["Our DFT code, r²SCAN single point (20 atoms, 36 k-points): 10 s on 4 vCPUs (Intel Xeon).", "Our DFT code, HSE06 single point with band energies (20 atoms, 36 k-points, bands at 5 k-points): 91 s on 16 vCPUs (Intel Xeon).", "Our DFT code, r²SCAN single point with band energies (20 atoms, 64 k-points, bands at 4 k-points): 52 s on 4 vCPUs (Intel Xeon).", "Our DFT code, r²SCAN DFPT Γ-point phonons, permittivity and Born charges with their ground state (20 atoms, 60 k-points, 144-point k-mesh for the field's response in a reduced basis): 12 min on 16 vCPUs (Intel Xeon).", "pydefect, finite-size charge corrections, 29 runs: 2 to 3 s each on 4 vCPUs, summing to 62 s.", "Its runs, timed or not, include those on the perfect crystal, and the semilocal search for the defect's structures."]}}